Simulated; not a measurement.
{"formula": "VMo8", "space_group": "I4/mmm", "property": "Bader charges", "method": {"name": "r²SCAN, with Bader's analysis of the density", "program": "our DFT code", "known_error": "In our tests on over 100 crystals, our DFT code's and VASP's mean charges of an element differed by 0.01 e in the median, and by about 0.3 e at most, in perchlorates, where our DFT code's match a calculation with all the electrons."}, "notes": ["Sites are numbered by element in the order of the structure's list, and are given only where an element's atoms differ by 0.05 e or more.", "A Bader charge is not an oxidation state: in a salt it's usually smaller, and in an alloy it also counts how the atoms share the space.", "Our own script averages the atoms' charges, and gives any maximum of the density on a bond between two like atoms of a non-metal or metalloid to those atoms.", "Electrons between the atoms, as in an electride, count as an atom's unless the density has a maximum there."], "structure": {"cell": {"a": 9.396, "c": 3.135}, "sites": [["V", "2a", 0, 0, 0], ["Mo", "8h", 0.3345, 0.3345, 0], ["Mo", "8i", 0.3319, 0, 0]], "relaxed_in": "r²SCAN", "starting_structure": "a calculated one from the Open Quantum Materials Database"}, "values": {"mean_charges_e": {"V": 0.73, "Mo": -0.09}, "charges_of_unlike_sites_e": {"Mo1": -0.15, "Mo2": -0.03}, "mean_basin_volumes_Å3": {"V": 10.9, "Mo": 15.9}}, "ground_state": {"method": "r²SCAN", "program": "our DFT code", "energy_above_hull_meV_per_atom": 5, "magnetic_order": "none"}, "run_times": {"this_property": ["Our DFT code, r²SCAN single point with Bader charges (9 atoms, 648 k-points): 39 s on 4 vCPUs (AMD EPYC)."]}}